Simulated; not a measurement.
{"formula": "Sr3Ca5Mn5Ti3O24", "space_group": "P1", "property": "electric field gradients and quadrupole couplings", "method": {"name": "r²SCAN+U (U = 1.7 eV on Mn and 1.4 eV on Ti)", "program": "dft", "known_error": "In our tests on 74 crystals, none a known magnet or with a U, 83 quadrupole couplings lay typically 10% from the measured ones, but small ones can be far off, and in four salts with nearly degenerate d orbitals Fe's Mössbauer splittings were mostly 1.6 to 3 times too large."}, "notes": ["The gradients are for atoms at rest. Vzz is the tensor's principal value of largest size. A coupling is the size of eQVzz/h, for the isotope's tabulated quadrupole moment Q (Stone, IAEA, INDC(NDS)-0833, 2021). A site's number counts its element's sites in the structure's order.", "The gradients are those of the magnetic state, whose order, uneven filling of the orbitals or slight distortion can give a site a gradient or an asymmetry that the structure's symmetry forbids. Where it makes a site's atoms differ, the largest is given. An NQR line leaves out the hyperfine field of that order, which would split it.", "The remaining notes are on the crystal's structure and ground state.", "In our tests on oxides, the gap in r²SCAN with a U missed measured ones by 0.5 eV on average, and was about as often too wide as too narrow.", "r²SCAN+U can choose the wrong magnetic order, or give one to a crystal that really has none."], "caution": "Some of these results are doubtful; see the notes after them.", "structure": {"cell": {"a": 7.587, "b": 7.586, "c": 7.594, "alpha": 90, "beta": 89.92, "gamma": 89.9}, "sites": [["Sr", "1a", 0, 0, 0], ["Sr", "1a", 0.0009, 0.5061, 0.9962], ["Sr", "1a", 0.4907, 0.0143, 0.0174], ["Ca", "1a", 0.0008, 0.9984, 0.4987], ["Ca", "1a", 0.001, 0.4927, 0.4996], ["Ca", "1a", 0.4908, 0.5228, 0.0246], ["Ca", "1a", 0.491, 0.02, 0.5241], ["Ca", "1a", 0.4928, 0.53, 0.5206], ["Mn", "1a", 0.2466, 0.2598, 0.2628], ["Mn", "1a", 0.2469, 0.2625, 0.7546], ["Mn", "1a", 0.2472, 0.7586, 0.2635], ["Mn", "1a", 0.247, 0.7604, 0.755], ["Mn", "1a", 0.7443, 0.7607, 0.7561], ["Ti", "1a", 0.7444, 0.2599, 0.2625], ["Ti", "1a", 0.7448, 0.2624, 0.7556], ["Ti", "1a", 0.745, 0.7594, 0.2635], ["O", "1a", -0.0023, 0.7891, 0.7315], ["O", "1a", 0.0012, 0.7344, 0.2921], ["O", "1a", 0.0012, 0.243, 0.7857], ["O", "1a", 0.0012, 0.2865, 0.2357], ["O", "1a", 0.2054, 0.2342, 0.5083], ["O", "1a", 0.2181, 0.0085, 0.2434], ["O", "1a", 0.2184, 0.5116, 0.7244], ["O", "1a", 0.2292, 0.7387, 0.0095], ["O", "1a", 0.2773, 0.5087, 0.2887], ["O", "1a", 0.275, 0.0101, 0.7735], ["O", "1a", 0.2819, 0.2875, 0.0072], ["O", "1a", 0.2799, 0.7876, 0.5103], ["O", "1a", 0.4906, 0.2301, 0.2934], ["O", "1a", 0.4909, 0.2828, 0.7159], ["O", "1a", 0.4913, 0.7745, 0.2397], ["O", "1a", 0.4952, 0.7208, 0.7822], ["O", "1a", 0.7158, 0.798, 0.5144], ["O", "1a", 0.7132, 0.2945, 0.008], ["O", "1a", 0.7201, 0.0067, 0.7857], ["O", "1a", 0.7213, 0.5093, 0.2985], ["O", "1a", 0.7619, 0.73, 0.0058], ["O", "1a", 0.7693, 0.0084, 0.2323], ["O", "1a", 0.7715, 0.5151, 0.7172], ["O", "1a", 0.7804, 0.224, 0.5091]], "relaxed_in": "r²SCAN+U (U = 1.7 eV on Mn and 1.4 eV on Ti)", "starting_structure": "a calculated one from the Alexandria database"}, "values": {"sites": {"Sr1": {"Vzz_1e21_V_per_m2": -4.65, "asymmetry": 0.72, "isotope": "87Sr", "quadrupole_coupling_size_MHz": 34.3, "highest_NQR_line_MHz": 5.47}, "Sr2": {"Vzz_1e21_V_per_m2": -3.75, "asymmetry": 1.0, "isotope": "87Sr", "quadrupole_coupling_size_MHz": 27.6, "highest_NQR_line_MHz": 4.21}, "Sr3": {"Vzz_1e21_V_per_m2": 3.75, "asymmetry": 0.81, "isotope": "87Sr", "quadrupole_coupling_size_MHz": 27.7, "highest_NQR_line_MHz": 4.35}, "Ca1": {"Vzz_1e21_V_per_m2": -2.12, "asymmetry": 0.93, "isotope": "43Ca", "quadrupole_coupling_size_MHz": 2.09, "highest_NQR_line_MHz": 0.407}, "Ca2": {"Vzz_1e21_V_per_m2": 1.69, "asymmetry": 0.54, "isotope": "43Ca", "quadrupole_coupling_size_MHz": 1.66, "highest_NQR_line_MHz": 0.345}, "Ca3": {"Vzz_1e21_V_per_m2": 2.12, "asymmetry": 0.95, "isotope": "43Ca", "quadrupole_coupling_size_MHz": 2.1, "highest_NQR_line_MHz": 0.406}, "Ca4": {"Vzz_1e21_V_per_m2": -1.87, "asymmetry": 0.77, "isotope": "43Ca", "quadrupole_coupling_size_MHz": 1.84, "highest_NQR_line_MHz": 0.369}, "Ca5": {"Vzz_1e21_V_per_m2": -1.61, "asymmetry": 0.87, "isotope": "43Ca", "quadrupole_coupling_size_MHz": 1.59, "highest_NQR_line_MHz": 0.313}, "Mn1": {"Vzz_1e21_V_per_m2": -3.92, "asymmetry": 0.14, "Vzz_axis": "towards a neighbouring O", "isotope": "55Mn", "quadrupole_coupling_size_MHz": 31.3, "highest_NQR_line_MHz": 9.35}, "Mn2": {"Vzz_1e21_V_per_m2": -3.66, "asymmetry": 0.18, "Vzz_axis": "towards a neighbouring O", "isotope": "55Mn", "quadrupole_coupling_size_MHz": 29.2, "highest_NQR_line_MHz": 8.7}, "Mn3": {"Vzz_1e21_V_per_m2": -3.78, "asymmetry": 0.23, "Vzz_axis": "towards a neighbouring O", "isotope": "55Mn", "quadrupole_coupling_size_MHz": 30.2, "highest_NQR_line_MHz": 8.96}, "Mn4": {"Vzz_1e21_V_per_m2": -0.64, "asymmetry": 0.41, "Vzz_axis": "towards a neighbouring O", "isotope": "55Mn", "quadrupole_coupling_size_MHz": 5.12, "highest_NQR_line_MHz": 1.49}, "Mn5": {"Vzz_1e21_V_per_m2": 3.6, "asymmetry": 0.03, "Vzz_axis": "towards a neighbouring O", "isotope": "55Mn", "quadrupole_coupling_size_MHz": 28.7, "highest_NQR_line_MHz": 8.62}, "Ti1": {"Vzz_1e21_V_per_m2": 2.93, "asymmetry": 0.41, "isotope": "49Ti", "quadrupole_coupling_size_MHz": 17.5, "highest_NQR_line_MHz": 3.69}, "Ti2": {"Vzz_1e21_V_per_m2": -2.92, "asymmetry": 0.25, "isotope": "49Ti", "quadrupole_coupling_size_MHz": 17.4, "highest_NQR_line_MHz": 3.71}, "Ti3": {"Vzz_1e21_V_per_m2": -3.42, "asymmetry": 0.04, "isotope": "49Ti", "quadrupole_coupling_size_MHz": 20.5, "highest_NQR_line_MHz": 4.38}, "O1": {"Vzz_1e21_V_per_m2": 11.7, "asymmetry": 0.11, "isotope": "17O", "quadrupole_coupling_size_MHz": 7.25, "highest_NQR_line_MHz": 2.17}, "O2": {"Vzz_1e21_V_per_m2": 6.88, "asymmetry": 0.14, "isotope": "17O", "quadrupole_coupling_size_MHz": 4.26, "highest_NQR_line_MHz": 1.27}, "O3": {"Vzz_1e21_V_per_m2": 7.59, "asymmetry": 0.07, "isotope": "17O", "quadrupole_coupling_size_MHz": 4.7, "highest_NQR_line_MHz": 1.41}, "O4": {"Vzz_1e21_V_per_m2": 7.42, "asymmetry": 0.21, "isotope": "17O", "quadrupole_coupling_size_MHz": 4.59, "highest_NQR_line_MHz": 1.37}, "O5": {"Vzz_1e21_V_per_m2": 11.7, "asymmetry": 0.08, "isotope": "17O", "quadrupole_coupling_size_MHz": 7.23, "highest_NQR_line_MHz": 2.17}, "O6": {"Vzz_1e21_V_per_m2": 12.0, "asymmetry": 0.04, "isotope": "17O", "quadrupole_coupling_size_MHz": 7.4, "highest_NQR_line_MHz": 2.22}, "O7": {"Vzz_1e21_V_per_m2": 11.7, "asymmetry": 0.1, "isotope": "17O", "quadrupole_coupling_size_MHz": 7.21, "highest_NQR_line_MHz": 2.16}, "O8": {"Vzz_1e21_V_per_m2": 12.0, "asymmetry": 0.09, "isotope": "17O", "quadrupole_coupling_size_MHz": 7.42, "highest_NQR_line_MHz": 2.22}, "O9": {"Vzz_1e21_V_per_m2": 11.5, "asymmetry": 0.07, "isotope": "17O", "quadrupole_coupling_size_MHz": 7.11, "highest_NQR_line_MHz": 2.13}, "O10": {"Vzz_1e21_V_per_m2": 11.9, "asymmetry": 0.08, "isotope": "17O", "quadrupole_coupling_size_MHz": 7.36, "highest_NQR_line_MHz": 2.21}, "O11": {"Vzz_1e21_V_per_m2": 11.6, "asymmetry": 0.14, "isotope": "17O", "quadrupole_coupling_size_MHz": 7.16, "highest_NQR_line_MHz": 2.14}, "O12": {"Vzz_1e21_V_per_m2": 11.6, "asymmetry": 0.07, "isotope": "17O", "quadrupole_coupling_size_MHz": 7.2, "highest_NQR_line_MHz": 2.16}, "O13": {"Vzz_1e21_V_per_m2": 7.12, "asymmetry": 0.08, "isotope": "17O", "quadrupole_coupling_size_MHz": 4.41, "highest_NQR_line_MHz": 1.32}, "O14": {"Vzz_1e21_V_per_m2": 7.06, "asymmetry": 0.07, "isotope": "17O", "quadrupole_coupling_size_MHz": 4.37, "highest_NQR_line_MHz": 1.31}, "O15": {"Vzz_1e21_V_per_m2": 7.3, "asymmetry": 0.16, "isotope": "17O", "quadrupole_coupling_size_MHz": 4.52, "highest_NQR_line_MHz": 1.35}, "O16": {"Vzz_1e21_V_per_m2": 11.5, "asymmetry": 0.2, "isotope": "17O", "quadrupole_coupling_size_MHz": 7.11, "highest_NQR_line_MHz": 2.12}, "O17": {"Vzz_1e21_V_per_m2": 7.22, "asymmetry": 0.22, "isotope": "17O", "quadrupole_coupling_size_MHz": 4.47, "highest_NQR_line_MHz": 1.33}, "O18": {"Vzz_1e21_V_per_m2": 1.58, "asymmetry": 0.19, "isotope": "17O", "quadrupole_coupling_size_MHz": 0.975, "highest_NQR_line_MHz": 0.29}, "O19": {"Vzz_1e21_V_per_m2": 7.45, "asymmetry": 0.29, "isotope": "17O", "quadrupole_coupling_size_MHz": 4.61, "highest_NQR_line_MHz": 1.36}, "O20": {"Vzz_1e21_V_per_m2": 1.19, "asymmetry": 0.79, "isotope": "17O", "quadrupole_coupling_size_MHz": 0.738, "highest_NQR_line_MHz": 0.202}, "O21": {"Vzz_1e21_V_per_m2": 7.12, "asymmetry": 0.2, "isotope": "17O", "quadrupole_coupling_size_MHz": 4.41, "highest_NQR_line_MHz": 1.31}, "O22": {"Vzz_1e21_V_per_m2": 1.69, "asymmetry": 0.87, "isotope": "17O", "quadrupole_coupling_size_MHz": 1.05, "highest_NQR_line_MHz": 0.284}, "O23": {"Vzz_1e21_V_per_m2": 6.99, "asymmetry": 0.11, "isotope": "17O", "quadrupole_coupling_size_MHz": 4.33, "highest_NQR_line_MHz": 1.29}, "O24": {"Vzz_1e21_V_per_m2": 1.57, "asymmetry": 0.93, "isotope": "17O", "quadrupole_coupling_size_MHz": 0.973, "highest_NQR_line_MHz": 0.26}}}, "ground_state": {"method": "r²SCAN+U", "program": "dft", "energy_above_hull_meV_per_atom": 26, "magnetic_order": "antiferromagnetic"}, "notes_on_the_results": {"notes": ["By Löwdin's projections, Mn1's d orbitals hold 4.97 electrons, and dxy + dx²−y² − (dxz + dyz)/2 − dz² is −0.03, with z along the axis of Vzz; Mn2's d orbitals hold 4.97 electrons, and dxy + dx²−y² − (dxz + dyz)/2 − dz² is −0.03, with z along the axis of Vzz; Mn3's d orbitals hold 4.98 electrons, and dxy + dx²−y² − (dxz + dyz)/2 − dz² is −0.03, with z along the axis of Vzz. These counts move charge from anions to cations, so they compare only between sites with like neighbours, and to about 0.03 electron. A positive imbalance makes Vzz more positive, but uneven p orbitals, which aren't counted, often outweigh it.", "Where the asymmetry is near 1, Vzz's sign and axis say little.", "The remaining notes are on the crystal's structure and ground state.", "In rougher runs, whose k-points may differ, another magnetic order lies only 1.8 meV per Mn above the one that is given, and has a gap in r²SCAN+U that is about 0.5 eV narrower."]}, "run_times": {"this_property": ["r²SCAN+U single point with electric field gradients (80 atoms, 48 k-points, spin-polarised): 6.5 min on 16 vCPUs (AMD EPYC).", "r²SCAN+U single point (80 atoms, 48 k-points, spin-polarised): 10 min on 16 vCPUs (AMD EPYC).", "Together these used 4.5 vCPU-hours."]}}